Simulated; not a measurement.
{"material": "amorphous SiO₂/largely crystalline HfO₂ with an oxide layer of 75% Ce and 25% Ga", "family": "dipole layers between amorphous silica and largely crystalline hafnia", "design": {"dopant": "Ce", "codopant": "Ga", "share": 25}, "added_cations_1e14_per_cm2": {"Ce": 5.44, "Ga": 1.81}, "method": "Learned potentials made this structure. NEP89 quenched the two films, and PET-MAD relaxed them, and then, with every mass set to 25 u, melted the middle of the stack at 5000 K, held it at 3200 K for 4.5 ps, cooled it to 1400 K in 9 ps and then to 100 K, and relaxed it. r²SCAN at 500 eV (PAW, Γ point, dipole correction) then relaxed it for up to 12 steps, towards 0.12 eV/Å. Atoms tagged 0 stayed where the potentials put them, and those tagged 2 moved as one body. The undoped stacks' and crystalline oxides' values were calculated beforehand in the DFT code, with the same PAW files. A threshold shift is the vacuum step of a blank, which is the same stack with a layer of HfO₂, less this stack's.", "check_against_measurements": "This method missed its check: for six elements, differences between mean shifts were 0.32 V off, where 0.25 was allowed and predicting no change gives 0.44. That supports a large change's direction, and not its size. The other quantities are unchecked. No measured shift was compared for Ce. No measured shift was compared for Ga.", "limits": "There is no silicon channel, gate metal or fixed charge, and the layer was put at the interface by hand. The potentials have no explicit long-range electrostatics. PET-MAD's energies favour large dipoles more than r²SCAN's do, so it probably exaggerates differences between layers. The slab's free faces can set its gap. The melt's height is fixed by an assumed volume for each oxide, which the added thickness mostly repeats.", "note": "This is one small glass. Its step scatters from glass to glass by 0.6 to 1.2 V, depending on the layer, so only the mean of many is a prediction. A state's shares are as the DFT code divides it among the atoms, and another division would give other shares.", "zero_of_the_shifts": "The blank only adds HfO₂ to HfO₂, which should shift nothing, yet its vacuum step lies 0.26 ± 0.05 V from that of the stack with no layer, for an unknown cause. So the zero of these shifts is unsure by about that much, and those from the blank were mostly more negative than the measured ones.", "threshold_shift_of_all_cells_V": {"mean": -0.463, "standard_error": 0.065, "cells": 123, "mean_from_the_stack_with_no_layer": -0.201}, "r2SCAN": {"vacuum_step_hafnia_less_silica_eV": -1.006, "slab_gap_eV": 0.76, "highest_filled_state_shares": {"O": 0.95, "Si": 0.0, "Hf": 0.05, "Ce": 0.0, "Ga": 0.0}, "lowest_empty_state_shares": {"O": 0.03, "Si": 0.0, "Hf": 0.0, "Ce": 0.97, "Ga": 0.0}, "threshold_shift_V": -0.544, "largest_force_left_eV_per_angstrom": 0.116, "dopants": {"Ce": {"effective_coordination_number": 4.44, "oxygen_bond_angstrom": 2.2, "share_of_its_oxygens_on_Si": 0.5, "share_of_its_oxygens_on_Hf": 0.42}, "Ga": {"effective_coordination_number": 3.99, "oxygen_bond_angstrom": 1.858, "share_of_its_oxygens_on_Si": 0.25, "share_of_its_oxygens_on_Hf": 0.62}}, "Si_O_Si_bridges": 38, "oxygens_on_one_Si": 20, "O_O_bonds": 0}, "structure_from_the_learned_potentials": {"cell_angstrom": [10.5, 10.5, 30.0], "elements": "O O Si O O O O O O O Si O O O Si Si O O Si Si O O Si Si O O Si O Si Si O Si Si Si Si Si O Si Si O Si O Si O O O O O Si O O O O O O Si O O O O O O O Si O O Si O O O O O Hf O O Hf O O O O O Hf Hf Hf O Hf O O O O Hf O O O Hf O O Hf Hf O O O O O O O Hf O O O Hf Hf Hf O O O O O O O O Hf O O O Hf Hf Hf O Hf O Hf O O Hf O O O O Hf Hf Hf O O O Ce O Ce Ce O Ga O O O Ce O O Ga Ce O O O Ce O O O O", "tags": "01011101001011010000100101111100011100000000010100001111011111011111100021121221221111222221221111221121121221112112212122112112122221121122122111111111111111111111111", "positions_angstrom": [[8.918, 8.432, 8.676], [6.494, 8.66, 15.635], [9.775, 1.052, 7.442], [7.994, 10.109, 10.441], [10.472, 8.866, 10.85], [5.759, 0.708, 11.457], [4.837, 8.443, 8.274], [4.863, 2.018, 17.794], [6.283, 1.078, 8.89], [0.777, 1.049, 6.855], [6.195, 2.254, 16.898], [5.702, 6.305, 5.845], [3.806, 6.775, 12.682], [4.845, 6.552, 10.26], [7.134, 6.383, 6.718], [7.241, 7.513, 12.391], [3.78, 4.45, 5.59], [2.109, 9.531, 5.73], [1.842, 8.138, 6.571], [5.511, 2.351, 8.244], [3.208, 7.446, 18.825], [2.535, 3.349, 7.544], [4.111, 5.93, 6.241], [8.868, 3.395, 10.678], [6.579, 3.515, 8.021], [3.415, 2.534, 13.7], [2.966, 6.13, 13.948], [10.332, 7.51, 15.224], [8.951, 3.631, 13.499], [8.953, 8.765, 10.262], [4.159, 5.885, 7.865], [8.142, 3.76, 7.743], [2.794, 3.078, 9.113], [0.537, 1.462, 10.146], [5.914, 10.113, 15.458], [1.221, 7.388, 15.965], [8.94, 2.442, 7.143], [2.239, 0.499, 6.428], [9.228, 8.556, 7.085], [8.087, 7.658, 6.316], [5.133, 6.892, 8.708], [8.111, 5.044, 6.718], [3.501, 2.99, 6.28], [4.367, 2.756, 9.313], [4.866, 2.257, 6.77], [2.35, 7.406, 14.738], [2.849, 6.98, 5.922], [4.532, 4.352, 12.001], [3.508, 9.333, 8.603], [3.264, 0.193, 7.709], [6.653, 6.576, 8.26], [2.259, 8.384, 8.14], [7.555, 2.736, 17.617], [3.493, 4.739, 18.48], [7.073, 0.11, 18.814], [5.329, 10.046, 12.555], [0.204, 7.961, 6.628], [2.349, 4.119, 10.252], [7.763, 2.21, 10.789], [6.381, 6.121, 12.346], [8.088, 7.619, 13.717], [1.015, 0.755, 11.514], [8.663, 4.085, 9.254], [6.981, 0.848, 10.362], [3.247, 9.547, 10.173], [10.409, 2.858, 10.705], [4.879, 5.924, 11.762], [1.924, 1.743, 9.405], [2.14, 1.428, 17.093], [9.102, 10.183, 6.833], [2.8, 1.732, 5.497], [9.939, 0.973, 9.062], [10.35, 8.041, 24.076], [5.115, 8.03, 20.453], [3.738, 9.903, 12.754], [6.849, 2.793, 24.079], [1.64, 5.041, 20.658], [1.602, 4.087, 24.45], [3.349, 1.318, 22.689], [8.537, 2.71, 20.355], [10.348, 9.293, 22.493], [3.349, 2.792, 24.076], [1.51, 1.041, 19.022], [8.602, 0.636, 17.616], [1.605, 8.7, 16.838], [10.216, 9.141, 20.378], [8.6, 1.648, 24.503], [3.349, 6.569, 22.691], [6.85, 6.568, 22.69], [8.598, 9.336, 24.451], [8.6, 5.456, 22.978], [8.508, 7.956, 20.596], [10.35, 6.571, 22.687], [1.598, 1.646, 24.501], [1.409, 6.495, 19.057], [10.319, 2.707, 13.466], [3.299, 10.281, 18.834], [10.146, 3.822, 20.399], [3.35, 8.042, 24.078], [5.099, 1.646, 24.502], [1.512, 7.903, 20.598], [1.274, 3.5, 15.699], [10.349, 1.319, 22.69], [9.067, 4.64, 14.746], [6.735, 0.816, 16.242], [5.1, 6.896, 24.503], [8.523, 6.576, 19.104], [6.848, 9.292, 22.494], [10.348, 4.043, 22.496], [8.877, 9.591, 16.498], [6.911, 9.301, 20.292], [8.418, 7.855, 15.681], [6.851, 8.041, 24.078], [5.072, 5.257, 20.832], [10.12, 5.135, 18.826], [5.095, 4.087, 24.451], [8.596, 4.088, 24.453], [8.151, 7.6, 11.051], [6.85, 1.319, 22.691], [8.622, 10.385, 20.958], [8.602, 6.896, 24.503], [5.099, 0.206, 22.978], [8.607, 5.275, 20.858], [9.67, 1.974, 16.337], [3.349, 4.042, 22.493], [3.52, 3.965, 20.36], [6.94, 3.83, 20.394], [1.598, 0.206, 22.975], [5.298, 2.753, 20.308], [5.099, 5.456, 22.978], [5.098, 9.336, 24.451], [8.598, 0.207, 22.978], [6.849, 4.041, 22.495], [2.934, 2.136, 19.961], [3.281, 8.957, 20.359], [1.597, 9.337, 24.449], [1.504, 10.445, 20.819], [8.826, 4.321, 12.001], [3.349, 9.291, 22.493], [10.349, 2.792, 24.079], [2.478, 10.277, 16.102], [1.598, 5.457, 22.978], [1.598, 6.896, 24.503], [0.498, 2.729, 19.016], [1.785, 5.262, 13.213], [5.481, 2.862, 13.454], [1.331, 6.082, 16.956], [1.991, 3.433, 12.287], [9.669, 4.275, 16.734], [5.074, 0.0, 20.818], [4.601, 1.189, 19.454], [10.276, 7.671, 18.841], [1.38, 0.375, 14.577], [5.498, 3.146, 15.708], [1.901, 9.335, 11.828], [6.099, 8.685, 12.246], [5.925, 0.251, 13.916], [0.452, 1.869, 15.033], [3.211, 3.626, 16.444], [7.559, 2.802, 13.657], [6.902, 5.179, 18.896], [6.923, 7.832, 18.647], [5.187, 6.58, 18.846], [8.53, 6.27, 16.977], [4.375, 10.176, 15.867], [10.226, 0.017, 18.786], [3.776, 5.183, 14.983]]}, "structure_after_r2SCAN": {"cell_angstrom": [10.5, 10.5, 30.0], "elements": "O O Si O O O O O O O Si O O O Si Si O O Si Si O O Si Si O O Si O Si Si O Si Si Si Si Si O Si Si O Si O Si O O O O O Si O O O O O O Si O O O O O O O Si O O Si O O O O O Hf O O Hf O O O O O Hf Hf Hf O Hf O O O O Hf O O O Hf O O Hf Hf O O O O O O O Hf O O O Hf Hf Hf O O O O O O O O Hf O O O Hf Hf Hf O Hf O Hf O O Hf O O O O Hf Hf Hf O O O Ce O Ce Ce O Ga O O O Ce O O Ga Ce O O O Ce O O O O", "tags": "01011101001011010000100101111100011100000000010100001111011111011111100021121221221111222221221111221121121221112112212122112112122221121122122111111111111111111111111", "positions_angstrom": [[8.918, 8.432, 8.676], [6.284, 9.068, 15.695], [9.775, 1.052, 7.442], [7.973, 10.148, 10.449], [10.4, 8.786, 10.849], [5.683, 0.824, 11.411], [4.837, 8.443, 8.274], [4.638, 2.612, 17.75], [6.283, 1.078, 8.89], [0.777, 1.049, 6.855], [5.881, 2.761, 16.725], [5.702, 6.305, 5.845], [3.659, 7.067, 12.6], [4.841, 6.632, 10.267], [7.134, 6.383, 6.718], [7.109, 7.733, 12.393], [3.78, 4.45, 5.59], [2.109, 9.531, 5.73], [1.842, 8.138, 6.571], [5.511, 2.351, 8.244], [2.94, 8.193, 18.892], [2.535, 3.349, 7.544], [4.111, 5.93, 6.241], [8.825, 3.427, 10.692], [6.579, 3.515, 8.021], [3.215, 2.601, 13.258], [2.719, 6.473, 13.828], [10.149, 7.872, 15.301], [8.758, 3.888, 13.489], [8.886, 8.772, 10.258], [4.159, 5.885, 7.865], [8.142, 3.76, 7.743], [2.794, 3.078, 9.113], [0.497, 1.463, 10.183], [5.689, 10.506, 15.457], [1.116, 7.849, 15.886], [8.94, 2.442, 7.143], [2.239, 0.499, 6.428], [9.228, 8.556, 7.085], [8.087, 7.658, 6.316], [5.133, 6.892, 8.708], [8.111, 5.044, 6.718], [3.501, 2.99, 6.28], [4.367, 2.756, 9.313], [4.866, 2.257, 6.77], [2.089, 7.796, 14.529], [2.849, 6.98, 5.922], [4.38, 4.609, 12.059], [3.508, 9.333, 8.603], [3.264, 0.193, 7.709], [6.653, 6.576, 8.26], [2.259, 8.384, 8.14], [7.24, 3.412, 17.297], [3.342, 5.475, 18.509], [6.847, 0.846, 18.782], [5.176, 10.208, 12.514], [0.204, 7.961, 6.628], [2.316, 4.191, 10.173], [7.732, 2.24, 10.812], [6.252, 6.341, 12.485], [7.95, 8.055, 13.685], [0.861, 0.642, 11.505], [8.663, 4.085, 9.254], [6.956, 0.883, 10.369], [3.252, 9.555, 10.166], [10.363, 2.86, 10.765], [4.788, 6.153, 11.81], [1.914, 1.775, 9.504], [1.896, 2.267, 17.193], [9.102, 10.183, 6.833], [2.8, 1.732, 5.497], [9.939, 0.973, 9.062], [10.068, 8.881, 24.08], [4.846, 8.844, 20.444], [3.593, 10.066, 12.718], [6.568, 3.633, 24.082], [1.373, 5.863, 20.627], [1.321, 4.926, 24.454], [3.068, 2.158, 22.692], [8.269, 3.581, 20.207], [10.067, 10.133, 22.496], [3.068, 3.632, 24.08], [1.194, 1.878, 19.075], [8.357, 1.205, 17.506], [1.502, 9.155, 16.746], [9.937, 9.941, 20.385], [8.318, 2.488, 24.506], [3.068, 7.409, 22.694], [6.569, 7.408, 22.694], [8.317, 10.176, 24.454], [8.319, 6.296, 22.981], [8.256, 8.753, 20.595], [10.069, 7.41, 22.69], [1.317, 2.486, 24.504], [1.119, 7.295, 19.013], [10.16, 3.034, 13.548], [2.85, 10.944, 18.712], [9.876, 4.687, 20.397], [3.068, 8.882, 24.081], [4.818, 2.486, 24.506], [1.211, 8.707, 20.586], [0.96, 4.191, 15.698], [10.068, 2.159, 22.693], [8.75, 4.993, 14.67], [6.468, 1.292, 16.166], [4.819, 7.736, 24.506], [8.26, 7.359, 19.098], [6.567, 10.132, 22.497], [10.067, 4.883, 22.5], [8.68, 10.152, 16.426], [6.654, 10.083, 20.291], [8.25, 8.395, 15.625], [6.57, 8.881, 24.081], [4.794, 6.077, 20.828], [9.827, 5.921, 18.774], [4.814, 4.927, 24.454], [8.315, 4.928, 24.456], [8.009, 7.659, 11.047], [6.568, 2.159, 22.694], [8.355, 11.202, 20.952], [8.321, 7.736, 24.506], [4.818, 1.046, 22.981], [8.337, 6.116, 20.864], [9.473, 2.575, 16.424], [3.068, 4.882, 22.496], [3.256, 4.762, 20.395], [6.677, 4.676, 20.428], [1.317, 1.046, 22.979], [5.056, 3.58, 20.31], [4.818, 6.296, 22.982], [4.818, 10.176, 24.454], [8.317, 1.047, 22.981], [6.568, 4.881, 22.498], [2.737, 2.915, 19.907], [2.984, 9.736, 20.359], [1.316, 10.177, 24.452], [1.234, 11.274, 20.832], [8.724, 4.451, 11.933], [3.068, 10.131, 22.497], [10.068, 3.632, 24.082], [2.383, 10.884, 16.519], [1.317, 6.296, 22.982], [1.317, 7.736, 24.506], [0.29, 3.593, 19.06], [1.58, 5.631, 13.019], [5.288, 3.012, 13.339], [1.343, 6.626, 16.969], [1.808, 3.722, 12.216], [9.158, 4.839, 16.736], [4.755, 0.799, 20.767], [4.396, 2.035, 19.473], [9.993, 8.458, 18.786], [1.327, 0.977, 14.968], [5.093, 3.476, 15.487], [1.85, 9.272, 11.771], [5.934, 8.852, 12.174], [5.737, 0.471, 13.866], [0.342, 2.445, 15.206], [2.796, 4.358, 16.632], [7.377, 3.031, 13.63], [6.656, 5.934, 18.882], [6.677, 8.608, 18.667], [4.928, 7.363, 18.849], [8.187, 6.862, 16.939], [4.164, 10.608, 15.898], [9.979, 0.764, 18.744], [3.461, 5.576, 14.93]]}, "run_times": ["melt and quench of 2 cells with the learned potential PET-MAD, 64 runs (167 atoms): 2,063 to 5,001 s each on 4 vCPUs (AMD EPYC, Intel Xeon).", "r²SCAN relaxation, 128 runs (167 atoms): 434 to 13,799 s each on 16 vCPUs (AMD EPYC, Intel Xeon).", "HSE06 single point, 4 runs (167 atoms): 563 to 1,136 s each on 16 vCPUs (AMD EPYC, Intel Xeon)."]}